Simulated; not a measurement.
{"formula": "ZrRhSn", "space_group": "P-62c", "property": "surface energy and work function", "of": {"face": "(1 1 -2 2)", "terminations": ["Rh, with Sn at 0.10 Å beneath it as cut", "Rh, with ZrRh at 0.38 Å beneath it as cut"]}, "method": {"name": "r²SCAN on a slab", "program": "dft", "known_error": "In our r²SCAN tests, work functions were 0.2 eV too low on average and up to 0.7 (37 faces of 16 crystals), and five elements' mean surface energies within 21% of measurement; compounds' are untested."}, "notes": ["The surface stress is rough: in our test on one face of a metal, it went from 0.8 to 1.9 N/m with the mesh and the thickness.", "The slab's two sides differ, so its energy and stress are their means, and any pair of numbers is in the order of the terminations.", "The slab is bare and stoichiometric. A learned potential (PET-OMat) chose its cut and starting positions, from which r²SCAN relaxed it, with its middle held. A reconstruction may have been missed, and no other thickness was tried.", "The values leave out spin–orbit coupling."], "structure": {"cell": {"a": 7.352, "c": 7.299}, "sites": [["Zr", "6h", 0.0162, 0.4056, 0.25], ["Rh", "2b", 0, 0, 0.25], ["Rh", "4f", "1/3", "2/3", 0.5355], ["Sn", "6g", 0.7306, 0, 0]], "relaxed_in": "r²SCAN", "starting_structure": "a calculated one from the Materials Project", "slab": {"atoms": 72, "thickness_A": 10.4, "surface_cell": {"a": 10.36, "b": 12.73, "gamma": 90.0}}}, "values": {"mean_surface_energy_J_per_m2": 1.42, "work_function_eV": [4.46, 4.06], "mean_tensile_surface_stress_averaged_over_directions_N_per_m": 1.9, "outer_atoms_move_out_from_slab_middle_A": [{"Rh": -0.2}, {"Rh": -0.42}]}, "ground_state": {"method": "r²SCAN", "program": "dft", "energy_above_hull_meV_per_atom": 0, "magnetic_order": "none"}, "notes_on_the_results": {"notes": ["The cut breaks 13.6 Zr–Sn (3.06 to 3.22 Å), 10.6 Zr–Rh (2.82 to 3.00 Å), 7.6 Rh–Sn (2.69 to 2.73 Å), 7.6 Zr–Zr (3.66 to 3.73 Å) and 1.5 Rh–Rh (3.13 Å) bonds per nm², for the two new faces together.", "Another cut of this face gives 1.49 J/m², as the mean of its two sides."]}, "run_times": {"this_property": ["The learned potential PET-OMat, first guess at the structure, which DFT may not use (18 atoms): 12 s on 4 vCPUs (Intel Xeon).", "The learned potential PET-OMat, screening and relaxations of candidate slabs, 3 runs (at most 112 atoms): from 58 s (1 face) to 3.7 min (12 faces) on 16 vCPUs (AMD EPYC), summing to 5.8 min.", "r²SCAN relaxation in a fixed cell, 2 runs (72 atoms, 12 k-points, cell with vacuum, 6 steps): 1.9 to 3.2 min each on 16 vCPUs (AMD EPYC).", "r²SCAN single point, 2 runs: 8 s (18 atoms, 780 k-points) and 8 s (72 atoms, 30 k-points, cell with vacuum) on one H100 GPU.", "r²SCAN single point (72 atoms, 30 k-points, cell with vacuum): 5.4 min on 16 vCPUs (Intel Xeon).", "r²SCAN single point (18 atoms, 704 k-points): 5.9 min on 4 vCPUs (Intel Xeon 6975P-C).", "r²SCAN relaxation in a fixed cell, 3 runs (cell with vacuum): from 89 s (36 atoms, 25 k-points, 7 steps) to 7.2 min (72 atoms, 15 k-points, 7 steps) on 16 vCPUs (Intel Xeon), summing to 10 min.", "r²SCAN single point, 5 runs: from 14 s (18 atoms, 576 k-points) to 3.0 min (72 atoms, 40 k-points, cell with vacuum) on 16 vCPUs, summing to 7.0 min.", "Together these used 9.4 vCPU-hours and 16 s of an H100.", "These runs were for 5 cuts of its faces together."]}}